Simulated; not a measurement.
{"formula": "HfTiO4", "space_group": "P1", "property": "Seebeck coefficient against doping and temperature", "of": {"carriers": "holes"}, "method": {"name": "Boltzmann equation at a constant relaxation time, on HSE06's bands with spin–orbit coupling, as our own script fitted them to its levels and r²SCAN's", "program": "The DFT code and BoltzTraP2 26.3.1", "known_error": "In our only tests with gaps over 1 eV in r²SCAN, on three oxides and TiCoSb, whose gaps reach 2.2 eV, it fell short of all 14 measured coefficients, typically by a third. Our checks add no k-points between the lines that a note describes, so a value can occasionally be off by several times what they show, above all where many bands cross near an edge, as in a supercell."}, "notes": ["Each mass is that of one parabolic band with as many holes and the same conductivity or Seebeck coefficient.", "The values without an axis are for grains of all orientations side by side. In so low a symmetry the axes are the conductivity's principal ones, which are found anew at each doping and temperature.", "While one sign of carrier conducts, the coefficient depends on how the relaxation time changes with energy, and not on its length. The second set of values has scattering in proportion to the density of states, which in doped crystals missed measurements by more, nearly always falling short, and sometimes had the wrong sign.", "Doping only moves the Fermi level in the static crystal's bands, which is crude at 10²¹ per cm³. Phonon drag and polarons are left out, and whether the crystal can be so doped or so heated isn't calculated.", "The remaining notes are on the crystal's structure and ground state.", "In a wide-gap oxide of Ti, V, Nb, Ta, Mo or W, the gap in r²SCAN is typically 0 to 15% below the measured edge of absorption, by our tests."], "caution": "Some of these results are doubtful; see the notes after them.", "values": {"net_doping_per_cm3": [1e+18, 1e+19, 1e+20, 1e+21], "seebeck_coefficient_microvolt_per_K": {"300 K": [695, 497, 303, 131], "600 K": [799, 600, 403, 216], "900 K": [855, 657, 459, 265]}, "seebeck_coefficient_with_scattering_by_density_of_states_microvolt_per_K": {"300 K": [628, 430, 239, 78], "600 K": [725, 527, 330, 144], "900 K": [786, 587, 390, 199]}, "seebeck_coefficient_by_axis_microvolt_per_K": {"best conducting": {"300 K": [702, 504, 310, 139], "600 K": [805, 606, 409, 219], "900 K": [852, 654, 456, 261]}, "second": {"300 K": [692, 493, 298, 121], "600 K": [785, 587, 390, 202], "900 K": [849, 651, 453, 261]}, "third": {"300 K": [677, 480, 287, 139], "600 K": [823, 625, 429, 248], "900 K": [888, 690, 492, 299]}}, "conductivity_over_relaxation_time_1e18_per_ohm_m_s": {"300 K": [0.0069, 0.069, 0.68, 6.4], "600 K": [0.0057, 0.057, 0.57, 5.4], "900 K": [0.0047, 0.047, 0.47, 4.5]}, "conductivity_over_relaxation_time_by_axis_1e18_per_ohm_m_s": {"best conducting": {"300 K": [0.01, 0.099, 0.99, 9.8], "600 K": [0.0088, 0.088, 0.88, 8.4], "900 K": [0.0073, 0.073, 0.73, 7.0]}, "second": {"300 K": [0.0089, 0.089, 0.88, 7.9], "600 K": [0.0068, 0.068, 0.67, 6.1], "900 K": [0.0053, 0.053, 0.53, 5.0]}, "third": {"300 K": [0.0019, 0.019, 0.19, 1.5], "600 K": [0.0016, 0.016, 0.16, 1.6], "900 K": [0.0016, 0.016, 0.16, 1.5]}}, "fermi_level_below_the_valence_band_top_eV": {"300 K": [-0.14, -0.08, -0.02, 0.07], "600 K": [-0.35, -0.23, -0.11, 0.03], "900 K": [-0.58, -0.4, -0.22, -0.04]}, "conductivity_mass_in_electron_masses": {"300 K": [4.1, 4.1, 4.1, 4.4], "600 K": [4.9, 4.9, 4.9, 5.2], "900 K": [5.9, 6.0, 6.0, 6.2]}, "seebeck_mass_in_electron_masses": {"300 K": [4.8, 4.8, 4.8, 5.1], "600 K": [5.3, 5.3, 5.3, 5.5], "900 K": [5.5, 5.5, 5.5, 5.5]}, "highest_power_factor_over_relaxation_time_1e10_W_per_m_K2_s": {"300 K": 11, "600 K": 25, "900 K": 32}, "doping_at_that_power_factor_per_cm3": {"300 K": 9e+20, "600 K": 1e+21, "900 K": 1e+21}, "seebeck_coefficient_at_that_power_factor_microvolt_per_K": {"300 K": 136, "600 K": 216, "900 K": 265}, "gap_of_these_bands_eV": 4.63}, "structure": {"cell": {"a": 4.753, "b": 5.609, "c": 10.083, "alpha": 90.34, "beta": 91.18, "gamma": 90.11}, "sites": [["Hf", "1a", 0, 0, 0], ["Hf", "1a", 0.004, 0.0089, 0.4955], ["Hf", "1a", 0.0099, 0.3785, 0.7545], ["Hf", "1a", 0.5113, 0.5134, 0.4921], ["Ti", "1a", 0.0044, 0.3795, 0.2435], ["Ti", "1a", 0.5012, 0.8626, 0.7501], ["Ti", "1a", 0.5002, 0.8772, 0.2459], ["Ti", "1a", 0.5044, 0.515, 1.0023], ["O", "1a", 0.2124, 0.3056, 0.4047], ["O", "1a", 0.2282, 0.075, 0.1707], ["O", "1a", 0.2414, 0.2994, 0.9241], ["O", "1a", 0.2514, 0.0775, 0.6676], ["O", "1a", 0.2629, 0.5744, 0.1598], ["O", "1a", 0.2825, 0.5877, 0.659], ["O", "1a", 0.2755, 0.7895, 0.9046], ["O", "1a", 0.297, 0.8061, 0.4044], ["O", "1a", 0.7012, 0.8023, 0.0878], ["O", "1a", 0.7207, 0.5807, 0.8464], ["O", "1a", 0.7338, 0.7962, 0.5942], ["O", "1a", 0.7528, 0.5846, 0.327], ["O", "1a", 0.7567, 0.082, 0.3271], ["O", "1a", 0.77, 0.0725, 0.8292], ["O", "1a", 0.7727, 0.3116, 0.0832], ["O", "1a", 0.7896, 0.2965, 0.5833]], "relaxed_in": "r²SCAN", "starting_structure": "a calculated one from the Materials Project"}, "ground_state": {"method": "r²SCAN", "program": "dft", "energy_above_hull_meV_per_atom": 29, "magnetic_order": "none"}, "notes_on_the_results": {"notes": ["The bands are r²SCAN's, corrected by a fit to HSE06's own levels at 40 k-points. Near the edges the fit misses a point that is left out of it by about 4 meV, on average.", "The bands have a gap of 4.63 eV, against a gap of 3.40 eV in r²SCAN with spin–orbit coupling.", "Within 0.3 eV of their top, the valence bands have maxima at Γ (one valley), at Γ (one valley, 0.04 eV lower), at the zone-boundary point k = (0, 0, 0.5) (one valley, 0.13 eV lower), at a point near k = (0, 0.1, −0.47) (2 valleys, in one spin–orbit branch, 0.18 eV lower) and further off at other points. Here k is in the reciprocal axes of the conventional cell. Valleys with a barrier of under 15 meV between them count as one. Where the coupling parts the spins, a valley that is named for a point may lie beside it. Where two bands cross, the interpolation can make the crossing look like a valley.", "The sums count the calculated bands' states within 1.2 eV of the band edges, with BoltzTraP2's limit on the Fermi function's argument (fd._FD_XMAX) set to 60. For the second set, our script finds the mean squared velocity at each energy in bins of 0.005 meV, on up to eight randomly shifted k-meshes.", "BoltzTraP2 interpolated the bands from 616 k-points that symmetry leaves distinct, and misses further points near the edges by about 1 meV. The crystal's lattice planes lie up to 10.1 Å apart, so each k-point near a band edge was put on a line of 12 across the zone, at right angles to those planes. As a check, the sums were repeated with lines of half as many, and with a Fourier series that is smoother from one line to the next, each time with other random shifts. That changes the given tables of Seebeck coefficients and conductivities by 5% or less, with a coefficient's size taken as at least 86 μV/K and at most 500.", "The highest power factor is sought among the dopings of 10¹⁷ to 10²¹ per cm³ that give the coefficient the carriers' own sign, and leave the Fermi level within 0.5 eV of the gap. At 600 and 900 K it is still rising at one of those limits."]}, "run_times": {"this_property": ["r²SCAN+SOC single point with band energies, 8 runs (24 atoms, 32 k-points): from 31 s (bands at 10 k-points) to 82 s (bands at 54 k-points) on 16 vCPUs (AMD EPYC), summing to 7.2 min.", "Gaussian-process model of a hybrid's correction to the bands, 3 runs: 2 to 3 s each on 4 vCPUs (AMD EPYC), summing to 8 s.", "HSE06+SOC single point with band energies, 5 runs (24 atoms, 18 k-points, bands at 6 k-points, light settings): 2.1 to 2.6 min each on 32 vCPUs (AMD EPYC), summing to 12 min.", "r²SCAN+SOC single point with band energies, 7 runs (24 atoms, 32 k-points): from 1.7 min (bands at 58 k-points) to 4.0 min (bands at 57 k-points) on 16 vCPUs (Intel Xeon), summing to 21 min.", "BoltzTraP2, band interpolation and Boltzmann transport, 3 runs (24 atoms, 52 bands): from 56 s (325 irreducible k-points) to 82 s (616 irreducible k-points) on 4 vCPUs (AMD EPYC), summing to 3.2 min.", "BoltzTraP2, band interpolation and search for valleys (24 atoms, 52 bands, 219 irreducible k-points): 5 s on 4 vCPUs (AMD EPYC).", "Together these used 14 vCPU-hours."]}}